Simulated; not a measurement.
{"formula": "AgZnPO4", "space_group": "I-4", "property": "spin–orbit splittings at the band edges", "method": {"name": "r²SCAN with spin–orbit coupling", "program": "dft", "known_error": "In our tests on 11 semiconductors with no atom heavier than tellurium, r²SCAN's split-off energies were typically 5% under the measured ones (in Carrier and Wei, arXiv:cond-mat/0403409), while its gaps are usually too narrow, and its spin splittings have had only one test against measurement (Sakano et al., arXiv:1205.3005)."}, "notes": ["The bands, and so the gap, were made self-consistent with spin–orbit coupling, with no atom moved.", "Coordinates of k are in the reciprocal axes of the conventional cell.", "The remaining notes are on the crystal's structure and ground state.", "r²SCAN puts Cu's and Ag's filled d levels too high, so such a compound's gap is typically 0.8 to 1.5 eV too narrow, and can close."], "structure": {"cell": {"a": 5.139, "c": 7.519}, "sites": [["Ag", "2a", 0, 0, 0], ["Zn", "2b", 0, 0, 0.5], ["P", "2c", 0, 0.5, 0.25], ["O", "8g", 0.1371, 0.2923, 0.3649]], "relaxed_in": "r²SCAN", "starting_structure": "a calculated one from the Alexandria database"}, "values": {"r²SCAN_gap_without_the_coupling_eV": 2.4, "r²SCAN_gap_with_the_coupling_eV": 2.34, "valence_top_at": "near k = (0.17, 0.71, 0.04)", "conduction_bottom_at": "Γ", "valence_spin_splitting_meV": 53, "conduction_spin_splitting_meV": 0, "conduction_spin_splitting_coefficient_α_eV_Å": "under 0.05"}, "ground_state": {"method": "r²SCAN", "program": "dft", "energy_above_hull_meV_per_atom": 9, "magnetic_order": "none"}, "notes_on_the_results": {"notes": ["Without the coupling, neither edge is a threefold level that lies clear of the other bands, so no split-off energy is given.", "Spins at the valence edge: the band's two branches lie 53 meV apart. The edge is a valley away from the k-points at which time reversal makes them meet, so it has no linear coefficient. Of such points the band comes nearest to the edge at the zone-boundary point k = (0.5, 0, 0.5), 49 meV lower, near which its branches part by 2αk, with α of 0.11 eV Å roughly along [1 −1 3], 0.07 roughly along [2 −3 −1], and next to nothing at right angles to both.", "Spins at the conduction edge: the band's two branches lie within 1 meV of each other. Near Γ they have no splitting that is linear in k, or one with a coefficient under 0.05 eV Å. The fit gives about 0.007, which is too small to be resolved here.", "The remaining notes are on the crystal's structure and ground state.", "The crystal lies 9 meV per atom above another structure of this formula, a measured one (COD 2228075) in space group P2_1/c."]}, "run_times": {"this_property": ["r²SCAN+SOC single point with band energies (7 atoms, 5×5×5 k-mesh, with a search for the band edges over many further k-points): 12 s on 16 vCPUs (Intel Xeon)."]}}